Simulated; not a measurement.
{"formula": "Bi2NiTiO6", "space_group": "P2_1/c", "property": "band gap", "method": {"name": "HSE06, without phonons or spin–orbit coupling, but for the values that name the coupling", "program": "dft", "known_error": "In our tests on 44 magnetic insulators of 3d metals, HSE06 missed the measured gap, mostly an edge of absorption, by 0.7 eV on average, and was usually too wide."}, "notes": ["Whether the gap is direct is judged in the zone of the magnetic cell, which is twice as large as the crystal's primitive cell and folds its bands.", "Excitations within a partly filled d shell can absorb light far below this gap.", "That is with the moments along c, and is only an estimate, since a magnet's band edges may be other states in the two methods.", "The remaining notes are on the crystal's structure and ground state.", "r²SCAN+U can choose the wrong magnetic order, or give one to a crystal that really has none."], "caution": "The crystal's structure or ground state is in some doubt; see the notes after the results.", "structure": {"cell": {"a": 5.427, "b": 5.673, "c": 9.455, "beta": 124.51}, "sites": [["Bi", "4e", 0.2405, 0.0498, 0.7491], ["Ni", "2a", 0, 0, 0], ["Ti", "2d", 0.5, 0, 0.5], ["O", "4e", 0.1563, 0.1886, 0.4551], ["O", "4e", 0.2675, 0.7074, 0.4515], ["O", "4e", 0.3542, 0.0294, 0.2558]], "relaxed_in": "r²SCAN+U (U = 2.4 eV on Ni and 1.4 eV on Ti)", "starting_structure": "a calculated one from the Alexandria database"}, "values": {"band_gap_eV": 3.34, "gap_type": "indirect, but nearly direct", "least_direct_gap_eV": 3.35, "band_gap_with_spin_orbit_eV": 2.99, "sizes_of_the_largest_moments_within_atomic_spheres_μB": {"Ni": 1.72}}, "ground_state": {"method": "r²SCAN+U", "program": "dft", "energy_above_hull_meV_per_atom": 37, "band_gap_eV": 2.61, "band_gap_with_spin_orbit_eV": 2.27, "magnetic_order": "antiferromagnetic"}, "notes_on_the_results": {"notes": ["The gap with spin–orbit coupling is HSE06's, less the 0.35 eV that the coupling takes from the gap in r²SCAN+U on this structure.", "The remaining notes are on the crystal's structure and ground state.", "The ground state's band edges weren't searched for again with spin–orbit coupling, so its gap with that may be too wide."]}, "run_times": {"this_property": ["HSE06 single point with band energies (40 atoms, 18 k-points, bands at 7 k-points, spin-polarised): 74 s on 32 vCPUs (AMD EPYC)."]}}